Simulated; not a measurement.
{"formula": "TaSiTe", "space_group": "P4/nmm", "property": "relaxed structure and formation energy", "method": {"name": "r²SCAN+rVV10", "program": "dft", "known_error": "On layered crystals in our tests, it missed measured formation enthalpies by 0.08 eV per atom and volumes by 1.9% on average. Its competing phases and elements may have used any of our builds. Put on one zero, their energies agreed within 0.13 meV per atom in nine of ten, but about one magnetic run in fifty ended in another state."}, "notes": ["A learned potential took the relaxation's first steps, and DFT finished it. No distortion of lower symmetry was looked for, except any that an order of spins or orbitals brings, so the crystal may be unstable against one.", "The values with spin–orbit coupling rest on a further run, with no atom moved. All the others leave it out.", "The hull is built from a list of measured and predicted phases of these elements, in the same method. Most of those were relaxed by a learned potential and then loosely by DFT, which in a few left the potential's cell as it was.", "In our tests the cohesive energies of 22 transition metals missed by 0.4 eV per atom on average, and a compound carries its elements' errors in proportion.", "The states at the Fermi level are averaged over about 0.1 eV.", "The formation energy is relative to bcc Ta, diamond Si and trigonal Te.", "Our list of phases has no other structure of this formula, so none was compared."], "structure": {"origin_choice": 2, "cell": {"a": 3.517, "c": 10.178}, "sites": [["Ta", "2c", 0.25, 0.25, 0.1915], ["Si", "2a", 0.75, 0.25, 0], ["Te", "2c", 0.25, 0.25, 0.665]], "relaxed_in": "r²SCAN+rVV10", "before_relaxation": {"source": "a calculated one from the Alexandria database", "space_group": "P4/nmm", "origin_choice": 2, "cell": {"a": 3.538, "c": 10.456}, "sites": [["Ta", "2c", 0.25, 0.25, 0.1879], ["Si", "2a", 0.75, 0.25, 0], ["Te", "2c", 0.25, 0.25, 0.6718]]}}, "values": {"formation_energy_eV_per_atom": -0.431, "energy_above_hull_meV_per_atom": 57, "cohesive_energy_eV_per_atom": 5.65, "band_gap_eV": 0.0, "states_at_fermi_level_per_eV_per_atom": 0.39, "unenhanced_sommerfeld_coefficient_mJ_per_K2_per_mol_of_atoms": 0.91, "density_g_per_cm3": 8.88, "volume_Å3_per_atom": 20.98, "magnetic_order": "none", "formation_energy_with_spin_orbit_eV_per_atom": -0.424, "band_gap_with_spin_orbit_eV": 0.0, "states_at_fermi_level_with_spin_orbit_per_eV_per_atom": 0.39, "dimensions_of_bonding": 2, "is_polar": false, "nearest_neighbours_Å": {"Si–Si": 2.49, "Ta–Si": 2.63, "Ta–Te": 2.88}, "neighbours": {"Ta": "4 Si at 2.63 Å, 4 Te at 2.88 Å and 4 Ta at 3.52 Å", "Si": "4 Si at 2.49 Å and 4 Ta at 2.63 Å", "Te": "4 Ta at 2.88 Å"}, "lowest_mixture_of_other_formulas": [{"formula": "Ta2SiTe4", "space_group": "P2_1/c", "share_of_atoms": 0.438, "formation_energy_eV_per_atom": -0.451, "structure_is_by_analogy": true}, {"formula": "TaSi2", "space_group": "P6_422", "share_of_atoms": 0.375, "formation_energy_eV_per_atom": -0.486, "structure_is_from": "the Materials Project"}, {"formula": "Ta4SiTe4", "space_group": "Pbam", "share_of_atoms": 0.188, "formation_energy_eV_per_atom": -0.575, "structure_is_from": "the Materials Project"}], "energy_above_that_mixture_meV_per_atom": 57}, "notes_on_the_results": {"notes": ["Through its 4 Te, Ta shares edges with 4 Ta, and corners with 4 Ta (Ta–Te–Ta 119°). That count leaves out Si.", "The strongest bonds, judged by their lengths, form layers, and the shortest contact between those is Te–Te at 4.18 Å.", "No lower state came from starting with parallel or opposed spins."]}, "run_times": {"relaxation_and_ground_state": ["The learned potential PET-MAD, first guess at the structure, which DFT may not use (6 atoms): 13 s on 4 vCPUs (AMD EPYC).", "r²SCAN+rVV10 single point, 8 runs: from 6 s (6 atoms, 256 k-points, light settings) to 16 s (12 atoms, 128 k-points, spin-polarised, light settings) on 4 vCPUs (AMD EPYC), summing to 86 s.", "r²SCAN+rVV10 single point, 2 runs (12 atoms, 128 k-points, spin-polarised, light settings): 7 to 8 s each on 16 vCPUs (AMD EPYC).", "r²SCAN+rVV10 relaxation (6 atoms, 288 k-points, 7 steps): 17 s on 4 vCPUs (AMD EPYC).", "r²SCAN+rVV10 relaxation (6 atoms, 726 k-points, 5 steps): 9 s on 16 vCPUs (AMD EPYC).", "r²SCAN+rVV10 single point with band energies (6 atoms, 384 k-points, bands at 168 k-points): 6 s on 16 vCPUs (AMD EPYC).", "r²SCAN+rVV10 single point with density of states (6 atoms, 128 k-points, 1,024-point k-mesh for the density of states): 12 s on 4 vCPUs (AMD EPYC).", "r²SCAN+rVV10+SOC single point with density of states (6 atoms, 128 k-points, 1,024-point k-mesh for the density of states): 12 s on 16 vCPUs (AMD EPYC).", "Together these used 20 vCPU-minutes."]}}